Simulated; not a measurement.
{"formula": "Zn4SeS3", "space_group": "R3m", "property": "elastic stiffness", "method": {"name": "r²SCAN, from the stresses under strains of about 1% with the atoms relaxed, at 0 K", "program": "dft", "known_error": "In our tests of r²SCAN on semiconductors and insulators without moments, the bulk modulus was typically 6% from the measured one (167 crystals), and the shear modulus 4%, mostly too high (57)."}, "notes": ["The constants are the independent ones, in Voigt's notation, with x along a and y in the plane of a and b.", "The first three moduli are a polycrystal's, as Hill's means of Reuss's and Voigt's bounds, and they give the sound speeds and the Debye temperature. The hydrostatic bulk modulus is a single crystal's, in the limit of zero pressure. The minimum conductivity is Cahill's estimate of what vibrations alone would carry in the same solid fully disordered, at high temperature, and isn't the crystal's.", "An elastically stable crystal can still have unstable vibrations.", "The remaining notes are on the crystal's structure and ground state.", "The gap in r²SCAN is typically 20 to 30% too narrow, by our tests."], "values": {"bulk_modulus_GPa": 74.7, "shear_modulus_GPa": 34.1, "young_modulus_GPa": 88.9, "poisson_ratio": 0.3, "elastically_stable": true, "elastic_constants_GPa": {"C11": 129, "C12": 51.6, "C13": 43.0, "C33": 139, "C44": 29.6, "C14": 12.6}, "density_g_per_cm3": 4.46, "hydrostatic_bulk_modulus_GPa": 74.7, "bulk_modulus_bounds_GPa": [74.7, 74.7], "shear_modulus_bounds_GPa": [31.4, 36.9], "universal_anisotropy_index": 0.88, "bulk_over_shear_modulus": 2.19, "young_moduli_along_x_y_z_GPa": [93.2, 93.2, 119], "linear_compressibilities_along_x_y_z_per_TPa": [4.48, 4.48, 4.42], "longitudinal_sound_speed_km_per_s": 5.19, "transverse_sound_speed_km_per_s": 2.77, "mean_sound_speed_km_per_s": 3.09, "debye_temperature_K": 337, "minimum_lattice_thermal_conductivity_W_per_m_K": 0.8}, "structure": {"cell": {"a": 3.859, "c": 37.837}, "sites": [["Zn", "3a", 0, 0, 0], ["Zn", "3a", 0, 0, 0.2445], ["Zn", "3a", 0, 0, 0.4963], ["Zn", "3a", 0, 0, 0.748], ["Se", "3a", 0, 0, 0.3092], ["S", "3a", 0, 0, 0.0615], ["S", "3a", 0, 0, 0.558], ["S", "3a", 0, 0, 0.8097]], "relaxed_in": "r²SCAN", "starting_structure": "a calculated one from the Alexandria database"}, "ground_state": {"method": "r²SCAN", "program": "dft", "energy_above_hull_meV_per_atom": 10, "magnetic_order": "none"}, "run_times": {"this_property": ["r²SCAN relaxation in a fixed cell for the elastic constants, 4 runs (8 atoms, 128 k-points, 4 steps): 25 to 62 s each on 4 vCPUs, summing to 2.8 min."]}}